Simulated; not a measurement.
{"formula": "LaAuTeS", "space_group": "Pbcm", "property": "electric field gradients and quadrupole couplings", "method": {"name": "r²SCAN+rVV10", "program": "dft", "known_error": "These runs use's own PAW data, which differ from the ground state's."}, "notes": ["The gradients are for atoms at rest. Vzz is the tensor's principal value of largest size. A coupling is the size of eQVzz/h, for the isotope's tabulated quadrupole moment Q (Stone, IAEA, INDC(NDS)-0833, 2021).", "Spin–orbit coupling is left out, which can move the gradients at and beside Au and Te. In our tests it moved some heavy elements' by next to nothing, and Bi's in Bi₂Se₃ by over half.", "The remaining notes are on the crystal's structure and ground state.", "Without spin–orbit coupling, a narrow gap in r²SCAN+rVV10 of a compound of Sb, Te, Hg or Tl can be too wide as well as too narrow."], "caution": "Some of these results are doubtful; see the notes after them.", "structure": {"cell": {"a": 6.515, "b": 7.714, "c": 7.998}, "sites": [["La", "4d", 0.1516, 0.0316, 0.25], ["Au", "4c", 0.5287, 0.25, 0], ["Te", "4d", 0.3616, 0.4264, 0.25], ["S", "4c", 0.9213, 0.25, 0]], "relaxed_in": "r²SCAN+rVV10", "starting_structure": "a calculated one from the Open Quantum Materials Database"}, "values": {"sites": {"La": {"Vzz_1e21_V_per_m2": -5.11, "asymmetry": 0.24, "isotope": "139La", "quadrupole_coupling_size_MHz": 25.4, "highest_NQR_line_MHz": 5.42}, "Au": {"Vzz_1e21_V_per_m2": 31.8, "asymmetry": 0.32, "Vzz_axis": "at 90° to its shortest bond (to S)", "isotope": "197Au", "quadrupole_coupling_size_MHz": 420, "highest_NQR_line_MHz": 214}, "Te": {"Vzz_1e21_V_per_m2": 25.7, "asymmetry": 0.98}, "S": {"Vzz_1e21_V_per_m2": 4.56, "asymmetry": 0.16, "isotope": "33S", "quadrupole_coupling_size_MHz": 7.65, "highest_NQR_line_MHz": 3.84}}}, "ground_state": {"method": "r²SCAN+rVV10", "program": "dft", "energy_above_hull_meV_per_atom": 59, "magnetic_order": "none"}, "notes_on_the_results": {"notes": ["By Löwdin's projections in the DFT code, Au's d orbitals hold 9.72 electrons, and dxy + dx²−y² − (dxz + dyz)/2 − dz² is −0.06, with z along the axis of Vzz. These counts move charge from anions to cations, so they compare only between sites with like neighbours, and to about 0.03 electron. A positive imbalance makes Vzz more positive, but uneven p orbitals, which aren't counted, often outweigh it.", "The gradient at Au is less sure than the known error says. Those of linear gold(I) were 11 to 38% too small, and those of square-planar gold(III) up to 1.9 mm/s off, most of all where the measured one is near zero.", "Where the asymmetry is near 1, Vzz's sign and axis say little.", "The remaining notes are on the crystal's structure and ground state.", "The crystal's relaxation began in space group P2_1/c with 16 atoms in the primitive cell, and ended within 0.03 Å of the higher symmetry of space group Pbcm."]}, "run_times": {"this_property": ["r²SCAN+rVV10 single point with electric field gradients (16 atoms, 96 k-points): 51 s on 4 vCPUs (Intel Xeon).", "r²SCAN+rVV10 single point (16 atoms, 96 k-points): 16 s on 16 vCPUs (AMD EPYC).", "Together these used 7.7 vCPU-minutes."]}}